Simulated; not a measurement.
{"formula": "Mg3Pd4Sb", "space_group": "R-3m", "property": "relaxed structure and formation energy", "method": {"name": "r²SCAN", "program": "dft", "known_error": "On alloys and other crystals with few anions or none in our tests, it missed measured formation enthalpies by 0.05 eV per atom and volumes by 1.5% on average. Its competing phases and elements may have used any of our builds. Put on one zero, their energies agreed within 0.13 meV per atom in nine of ten, but about one magnetic run in fifty ended in another state."}, "notes": ["A learned potential took the relaxation's first steps, and DFT finished it. No distortion of lower symmetry was looked for, except any that an order of spins or orbitals brings, so the crystal may be unstable against one.", "The values with spin–orbit coupling rest on a further run, with no atom moved. All the others leave it out.", "The hull is built from a list of measured and predicted phases of these elements, in the same method. Most of those were relaxed by a learned potential and then loosely by DFT, which in a few left the potential's cell as it was.", "In our tests the cohesive energies of 22 transition metals missed by 0.4 eV per atom on average, and a compound carries its elements' errors in proportion.", "The states at the Fermi level are averaged over about 0.1 eV.", "A label such as Mg1 counts that element's sites, in the structure's order.", "The formation energy is relative to hcp Mg, fcc Pd (ferromagnetic in r²SCAN, unlike the real metal; the moments lower that metal by about 10 meV per Pd atom) and rhombohedral Sb.", "Our list of phases has no other structure of this formula, so none was compared."], "structure": {"cell": {"a": 4.527, "c": 22.138}, "sites": [["Mg", "3a", 0, 0, 0], ["Mg", "6c", 0, 0, 0.2525], ["Pd", "6c", 0, 0, 0.1243], ["Pd", "6c", 0, 0, 0.3746], ["Sb", "3b", 0, 0, 0.5]], "relaxed_in": "r²SCAN", "before_relaxation": {"source": "a calculated one from the Alexandria database", "space_group": "R-3m", "cell": {"a": 4.569, "c": 22.309}, "sites": [["Mg", "3a", 0, 0, 0], ["Mg", "6c", 0, 0, 0.2526], ["Pd", "6c", 0, 0, 0.1251], ["Pd", "6c", 0, 0, 0.3745], ["Sb", "3b", 0, 0, 0.5]]}}, "values": {"formation_energy_eV_per_atom": -0.673, "energy_above_hull_meV_per_atom": 6, "cohesive_energy_eV_per_atom": 3.68, "band_gap_eV": 0.0, "states_at_fermi_level_per_eV_per_atom": 0.26, "unenhanced_sommerfeld_coefficient_mJ_per_K2_per_mol_of_atoms": 0.62, "density_g_per_cm3": 7.87, "volume_Å3_per_atom": 16.37, "magnetic_order": "none", "formation_energy_with_spin_orbit_eV_per_atom": -0.667, "band_gap_with_spin_orbit_eV": 0.0, "states_at_fermi_level_with_spin_orbit_per_eV_per_atom": 0.26, "dimensions_of_bonding": 3, "is_polar": false, "nearest_neighbours_Å": {"Mg–Pd": 2.7, "Pd–Sb": 2.78}, "neighbours": {"Mg1": "8 Pd (2 at 2.75 and 6 at 2.77 Å) and 6 Mg at 3.17 Å", "Mg2": "8 Pd at 2.70 to 2.84 Å, 3 Mg at 3.17 Å and 3 Sb at 3.23 Å", "Pd1": "5 Mg (1 at 2.75, 3 at 2.79 and 1 at 2.84 Å), 3 Sb at 2.78 Å and 6 Pd (3 at 3.20 and 3 at 3.22 Å)", "Pd2": "7 Mg (1 at 2.70, 3 at 2.76 and 3 at 2.77 Å), 1 Sb at 2.78 Å and 6 Pd (3 at 3.19 and 3 at 3.20 Å)", "Sb": "8 Pd at 2.78 Å and 6 Mg at 3.23 Å"}, "lowest_mixture_of_other_formulas": [{"formula": "MgPd", "space_group": "Pm-3m", "share_of_atoms": 0.417, "formation_energy_eV_per_atom": -0.717, "structure_is_from": "the Materials Project"}, {"formula": "Mg2Pd5Sb", "space_group": "Pbam", "share_of_atoms": 0.333, "formation_energy_eV_per_atom": -0.639, "structure_is_from": "Alexandria"}, {"formula": "MgPdSb", "space_group": "F-43m", "share_of_atoms": 0.25, "formation_energy_eV_per_atom": -0.668, "structure_is_from": "the Materials Project"}], "energy_above_that_mixture_meV_per_atom": 6}, "notes_on_the_results": {"notes": ["The relaxed crystal is itself among the listed phases, one from Alexandria.", "No lower state came from starting with parallel spins."]}, "run_times": {"relaxation_and_ground_state": ["The learned potential PET-MAD, first guess at the structure, which DFT may not use (8 atoms): 10 s on 4 vCPUs (Intel Xeon).", "r²SCAN single point, 5 runs (8 atoms): from 8 s (64 k-points, spin-polarised) to 10 s (256 k-points, spin-polarised, light settings) on 4 vCPUs, summing to 42 s.", "r²SCAN relaxation (8 atoms, 256 k-points, 5 steps): 11 s on 16 vCPUs (AMD EPYC).", "r²SCAN relaxation (8 atoms, 864 k-points, 4 steps): 15 s on 4 vCPUs (Intel Xeon 6975P-C).", "r²SCAN single point with band energies (8 atoms, 392 k-points, bands at 180 k-points): 11 s on 4 vCPUs (AMD EPYC 9R45).", "r²SCAN single point with density of states (8 atoms, 196 k-points, 1,568-point k-mesh for the density of states): 10 s on 4 vCPUs (Intel Xeon 6975P-C).", "r²SCAN+SOC single point with density of states (8 atoms, 196 k-points, 1,568-point k-mesh for the density of states): 24 s on 16 vCPUs (AMD EPYC).", "Together these used 15 vCPU-minutes."]}}